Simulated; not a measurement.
{"series": "Exchange of NEtMe in M(NEtMe)4 with H2O, in the gas", "what_changes": "the central atom, M", "about": "These values are gathered from the members' own records, and the series may have further members that aren't given here. A pair of members is compared in the methods that have both. The methods disagree on it if two put it in opposite orders, each by more than any stated margin, and it's otherwise too close to tell if one is within that margin. Signs are counted likewise. A percentage is null where the mean size is within the margin. Agreement between methods doesn't show that they're right.", "quantities": [{"quantity": "the reaction's enthalpy at 298 K, in kJ/mol", "methods_and_checks": ["Single points, in Gaussian bases, on PBE0-D3(BJ) structures, with shared vibrational and spin–orbit terms. CCSD(T) is in a triple-zeta basis, with MP2's correction to quadruple zeta. A member may never have been made. The check that follows covers only the members that are marked as within it. On 30 measured exchange enthalpies (nearly all the mean, per ligand, of replacing all of a centre's halides, methyls or hydrides with HF or water), ωB97M-V is off by a mean of 5 kJ/mol (11%), and passes the marks that were set beforehand."], "members": [{"member": "Ti(NEtMe)4", "ωB97M-V": -53.7, "PBE0-D3(BJ)": -49.0, "r²SCAN-D4": -55.9, "ωB97M(2)": -50.8}, {"member": "Zr(NEtMe)4", "ωB97M-V": -69.0, "PBE0-D3(BJ)": -62.2, "r²SCAN-D4": -68.7, "ωB97M(2)": -66.7}, {"member": "Hf(NEtMe)4", "ωB97M-V": -66.2, "PBE0-D3(BJ)": -61.1, "r²SCAN-D4": -69.2, "ωB97M(2)": -62.5}, {"member": "V(NEtMe)4", "ωB97M-V": -31.1, "PBE0-D3(BJ)": -27.7, "r²SCAN-D4": -32.5, "ωB97M(2)": -25.7}, {"member": "Si(NEtMe)4", "ωB97M-V": -36.6, "PBE0-D3(BJ)": -36.3, "r²SCAN-D4": -43.6, "ωB97M(2)": -38.3}, {"member": "Ge(NEtMe)4", "ωB97M-V": -16.2, "PBE0-D3(BJ)": -17.3, "r²SCAN-D4": -24.1, "ωB97M(2)": -18.5}, {"member": "Sn(NEtMe)4", "ωB97M-V": -30.2, "PBE0-D3(BJ)": -29.9, "r²SCAN-D4": -38.0, "ωB97M(2)": -31.5}], "agreement": {"margin": 4.0, "all methods": {"on_each_member's_sign": {"agree": 7, "disagree": 0}, "on_each_pair's_order": {"agree": 19, "disagree": 0, "too_close_to_tell": 2}}, "PBE0-D3(BJ) against ωB97M-V": {"on_each_member's_sign": {"agree": 7, "disagree": 0}, "on_each_pair's_order": {"agree": 19, "disagree": 0, "too_close_to_tell": 2}, "mean_difference": 2.79, "mean_absolute_difference_as_percent_of_the_mean_size": 7.2, "mean_absolute_difference_in_changes_between_members_as_percent_of_their_mean_size": 14.9}, "r²SCAN-D4 against ωB97M-V": {"on_each_member's_sign": {"agree": 7, "disagree": 0}, "on_each_pair's_order": {"agree": 19, "disagree": 0, "too_close_to_tell": 2}, "mean_difference": -4.14, "mean_absolute_difference_as_percent_of_the_mean_size": 9.8, "mean_absolute_difference_in_changes_between_members_as_percent_of_their_mean_size": 16.7}, "ωB97M(2) against ωB97M-V": {"on_each_member's_sign": {"agree": 7, "disagree": 0}, "on_each_pair's_order": {"agree": 19, "disagree": 0, "too_close_to_tell": 2}, "mean_difference": 1.29, "mean_absolute_difference_as_percent_of_the_mean_size": 6.5, "mean_absolute_difference_in_changes_between_members_as_percent_of_their_mean_size": 15.1}}}, {"quantity": "the saddle point's enthalpy over the separate reactants at 298 K, in kJ/mol", "methods_and_checks": ["Single points, in Gaussian bases, on PBE0-D3(BJ) structures, with shared vibrational and spin–orbit terms. CCSD(T) is in a triple-zeta basis, with MP2's correction to quadruple zeta. A member may never have been made. The check that follows covers only the members that are marked as within it. A check on 9 measured activation energies (of β-hydride elimination from alkyls of B, Al and Ga, and of the decay of SiH4, Si2H6 and GeH4) missed its marks, as only 5 gave a saddle in PBE0. With ωB97M-V added for such saddles, 9 of the same cases give one, and ωB97M-V is off by a mean of 10 kJ/mol (6.3%), and most on Si2H6, whose saddle lies under its products. Its changes between like molecules are 83% off, and too few are clear for a verdict. Any complex of the two reactants isn't calculated here. Where a Lewis acid meets a base such as NH3 or H2O, the barrier from their complex can be higher by 100 kJ/mol or more."], "members": [{"member": "Ti(NEtMe)4", "ωB97M-V": 2.2, "PBE0-D3(BJ)": 2.6, "r²SCAN-D4": -4.7, "ωB97M(2)": 2.0}, {"member": "Zr(NEtMe)4", "note": "The saddle lies below the separate reactants, which first bind to each other.", "ωB97M-V": -30.3, "PBE0-D3(BJ)": -30.2, "r²SCAN-D4": -33.5, "ωB97M(2)": -28.4}, {"member": "Hf(NEtMe)4", "note": "The saddle lies below the separate reactants, which first bind to each other.", "ωB97M-V": -20.2, "PBE0-D3(BJ)": -22.2, "r²SCAN-D4": -27.6, "ωB97M(2)": -19.7}, {"member": "V(NEtMe)4", "ωB97M-V": 11.6, "PBE0-D3(BJ)": 12.0, "r²SCAN-D4": 0.5, "ωB97M(2)": 6.7}, {"member": "Si(NEtMe)4", "ωB97M-V": 105.7, "PBE0-D3(BJ)": 104.3, "r²SCAN-D4": 96.0, "ωB97M(2)": 106.3}, {"member": "Ge(NEtMe)4", "ωB97M-V": 73.0, "PBE0-D3(BJ)": 68.6, "r²SCAN-D4": 57.9, "ωB97M(2)": 71.3}, {"member": "Sn(NEtMe)4", "note": "The saddle lies below the separate reactants, which first bind to each other.", "ωB97M-V": -1.4, "PBE0-D3(BJ)": -8.1, "r²SCAN-D4": -18.5, "ωB97M(2)": -0.8}], "agreement": {"margin": 4.0, "all methods": {"on_each_member's_sign": {"agree": 4, "disagree": 0, "too_close_to_tell": 3}, "on_each_pair's_order": {"agree": 20, "disagree": 0, "too_close_to_tell": 1}}, "PBE0-D3(BJ) against ωB97M-V": {"on_each_member's_sign": {"agree": 5, "disagree": 0, "too_close_to_tell": 2}, "on_each_pair's_order": {"agree": 20, "disagree": 0, "too_close_to_tell": 1}, "mean_difference": -1.94, "mean_absolute_difference_as_percent_of_the_mean_size": 6.3, "mean_absolute_difference_in_changes_between_members_as_percent_of_their_mean_size": 5.4}, "r²SCAN-D4 against ωB97M-V": {"on_each_member's_sign": {"agree": 4, "disagree": 0, "too_close_to_tell": 3}, "on_each_pair's_order": {"agree": 20, "disagree": 0, "too_close_to_tell": 1}, "mean_difference": -10.1, "mean_absolute_difference_as_percent_of_the_mean_size": 28.8, "mean_absolute_difference_in_changes_between_members_as_percent_of_their_mean_size": 10.2}, "ωB97M(2) against ωB97M-V": {"on_each_member's_sign": {"agree": 5, "disagree": 0, "too_close_to_tell": 2}, "on_each_pair's_order": {"agree": 20, "disagree": 0, "too_close_to_tell": 1}, "mean_difference": -0.457, "mean_absolute_difference_as_percent_of_the_mean_size": 4.3, "mean_absolute_difference_in_changes_between_members_as_percent_of_their_mean_size": 4.2}}}]}